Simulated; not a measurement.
{"formula": "CrAmO3", "space_group": "Pnma", "property": "band gap", "method": {"name": "HSE06, without phonons or spin–orbit coupling", "program": "our DFT code", "known_error": "We have no test on such magnets, and in our tests on four magnetic dioxides of actinides HSE06 missed the measured gap by 0.3 eV on average."}, "notes": ["With americium this gap may depend on the code: in our one test, of its diiodide, VASP's was 0.4 eV narrower than our DFT code's.", "HSE06 can hold up moments and open a false gap in a compound that is really a metal, as many with one d electron or a mixed valence are.", "Excitations within a partly filled d shell can absorb light far below this gap.", "Spin–orbit coupling, which is left out, splits a partly filled f shell, and may change this gap markedly.", "Coordinates of k are in the reciprocal axes of the conventional cell.", "The remaining notes are on the crystal's structure and ground state.", "Nearly all the compounds of Am from which the hull is built are copies of like elements' compounds, so a missing competing phase is likelier than usual.", "A partly filled 5f shell has several states in r²SCAN, and a calculation can end in one that is up to 0.1 eV per atom above the lowest, with another gap and another ranking of the magnetic orders. In our tests against measurement, r²SCAN bound trivalent americium too weakly, by about 0.8 eV for each Am atom, and tetravalent by 0.4. So it can make americium divalent where it really isn't.", "The ground state's moments on americium are the spins alone, without the orbital moments that spin–orbit coupling brings. In trivalent americium, the usual kind, the orbital moment cancels the spin, so americium may really have no moment.", "r²SCAN puts the filled 5f levels of americium too high and the empty ones too low, so the real gap may be much wider than r²SCAN's, as it was by 1.5 to 2 eV in our tests of three dioxides.", "r²SCAN+U can choose the wrong magnetic order, or give one to a crystal that really has none."], "structure": {"cell": {"a": 5.451, "b": 7.746, "c": 5.413}, "sites": [["Cr", "4a", 0, 0, 0], ["Am", "4c", 0.035, 0.25, 0.4986], ["O", "4c", 0.4841, 0.25, 0.5674], ["O", "8d", 0.1948, 0.5321, 0.6945]], "relaxed_in": "r²SCAN+U (U = 1 eV on Cr)", "starting_structure": "a guess, made by putting other elements into another crystal's structure, with its cell estimated from like compounds, by learned potentials and a fit to DFT's volumes"}, "values": {"band_gap_eV": 2.81, "gap_type": "direct", "valence_top_at": "zone-boundary point k = (0.5, 0, 0.5)", "conduction_bottom_at": "zone-boundary point k = (0.5, 0, 0.5)", "least_direct_gap_eV": 2.81, "band_gap_with_spin_orbit_eV": null, "sizes_of_the_largest_moments_within_atomic_spheres_μB": {"Am": 5.45, "Cr": 2.41}}, "ground_state": {"method": "r²SCAN+U", "program": "our DFT code", "energy_above_hull_meV_per_atom": 0, "band_gap_eV": 0.31, "band_gap_with_spin_orbit_eV": 0.23, "magnetic_order": "ferrimagnetic"}, "notes_on_the_results": {"notes": ["Both edges belong to the majority spin.", "HSE06 with spin–orbit coupling isn't set up here for magnets. The change that the coupling makes in r²SCAN+U would leave a gap of 2.73 eV, but what it does to this partly filled shell there needn't hold in HSE06."]}, "run_times": {"this_property": ["Our DFT code, HSE06 single point with band energies, 2 runs (20 atoms, 36 k-points, bands at 6 k-points, spin-polarised): 7.5 to 9.7 min each on 16 vCPUs (Intel Xeon).", "Our DFT code, PBEsol+U single point, 2 runs (20 atoms, 12 k-points, spin-polarised): 15 to 21 s each on 4 vCPUs (Intel Xeon).", "Our DFT code, PBEsol+U search for the lowest filling of the orbitals (20 atoms, 12 k-points, spin-polarised, light settings): 2.2 min on 4 vCPUs (Intel Xeon).", "Together these used 4.8 vCPU-hours."]}}